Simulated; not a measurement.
{"formula": "Sc4Co7Ge6", "space_group": "Im-3m", "property": "altermagnetism and spin splitting", "method": {"name": "r²SCAN", "program": "dft", "known_error": "Its classing of a given order agreed with a second analysis for all 137 antiferromagnets in our tests, so it is as sure as the calculated order and structure."}, "notes": ["The remaining notes are on the crystal's structure and ground state.", "r²SCAN can give a metal moments that are too large, or that the real one lacks, and can choose the wrong order."], "caution": "The crystal's structure or ground state is in some doubt; see the notes after the results.", "structure": {"cell": {"a": 7.806}, "sites": [["Sc", "8c", 0.25, 0.25, 0.25], ["Co", "2a", 0, 0, 0], ["Co", "12d", 0.25, 0, 0.5], ["Ge", "12e", 0.3155, 0, 0]], "relaxed_in": "r²SCAN", "starting_structure": "a calculated one from the Materials Project"}, "values": {"is_altermagnet": false, "largest_spin_moment_within_a_sphere_μB": 0.88, "best_other_order_less_best_altermagnet_meV_per_magnetic_atom": -38}, "ground_state": {"method": "r²SCAN", "program": "dft", "energy_above_hull_meV_per_atom": 0, "magnetic_order": "antiferromagnetic"}, "notes_on_the_results": {"notes": ["In the calculated order, spins are opposed in 1/3 of the Co2–Co2 pairs at 2.76 Å and in none at 3.90 Å. An element's sites are numbered as they come in the structure. The real crystal's pattern can be another.", "It isn't an altermagnet, since a translation takes one spin's atoms to the other's, which makes the two spins' bands the same at every k-point. Of the orders that were searched, the best altermagnet lies 38 meV per magnetic atom higher. That compares the best order of each sort on the structure and k-points of the search's rougher runs, and so leaves out what each gains by relaxing.", "The remaining notes are on the crystal's structure and ground state.", "A non-collinear magnetic order, of which none was calculated, is likely to be lower.", "In its magnetic order, a distortion strains the crystal by up to 0.2%, which is averaged out in the structure that is given."]}}